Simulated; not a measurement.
{"formula": "La7VO7Se5", "space_group": "Cmcm", "property": "electric field gradients and quadrupole couplings", "method": {"name": "r²SCAN", "program": "dft", "known_error": "In our tests on 74 crystals, none a known magnet or with a U, 83 quadrupole couplings lay typically 10% from the measured ones, but small ones can be far off, and in four salts with nearly degenerate d orbitals Fe's Mössbauer splittings were mostly 1.6 to 3 times too large."}, "notes": ["The gradients are for atoms at rest. Vzz is the tensor's principal value of largest size. A coupling is the size of eQVzz/h, for the isotope's tabulated quadrupole moment Q (Stone, IAEA, INDC(NDS)-0833, 2021). A site's number counts its element's sites in the structure's order.", "The gradients are those of the magnetic state, whose order, uneven filling of the orbitals or slight distortion can give a site a gradient or an asymmetry that the structure's symmetry forbids. Where it makes a site's atoms differ, the largest is given. An NQR line leaves out the hyperfine field of that order, which would split it.", "The remaining notes are on the crystal's structure and ground state.", "r²SCAN can choose the wrong magnetic order, or give one to a crystal that really has none."], "caution": "Some of these results are doubtful; see the notes after them.", "values": {"sites": {"La1": {"Vzz_1e21_V_per_m2": -12.0, "asymmetry": 0.41, "isotope": "139La", "quadrupole_coupling_size_MHz": 59.9, "highest_NQR_line_MHz": 12.6}, "La2": {"Vzz_1e21_V_per_m2": -10.0, "asymmetry": 0.68, "isotope": "139La", "quadrupole_coupling_size_MHz": 50.0, "highest_NQR_line_MHz": 10.2}, "La3": {"Vzz_1e21_V_per_m2": 8.48, "asymmetry": 0.86, "isotope": "139La", "quadrupole_coupling_size_MHz": 42.2, "highest_NQR_line_MHz": 8.33}, "La4": {"Vzz_1e21_V_per_m2": 9.17, "asymmetry": 0.61, "isotope": "139La", "quadrupole_coupling_size_MHz": 45.7, "highest_NQR_line_MHz": 9.4}, "V": {"Vzz_1e21_V_per_m2": 10.4, "asymmetry": 0.38, "Vzz_axis": "at 89° to its shortest bond (to O)", "isotope": "51V", "quadrupole_coupling_size_MHz": 13.0, "highest_NQR_line_MHz": 2.75}, "O1": {"Vzz_1e21_V_per_m2": -1.11, "asymmetry": 0.3, "isotope": "17O", "quadrupole_coupling_size_MHz": 0.687, "highest_NQR_line_MHz": 0.203}, "O2": {"Vzz_1e21_V_per_m2": 0.55, "asymmetry": 0.73, "isotope": "17O", "quadrupole_coupling_size_MHz": 0.34, "highest_NQR_line_MHz": 0.094}, "O3": {"Vzz_1e21_V_per_m2": -2.24, "asymmetry": 0.27, "isotope": "17O", "quadrupole_coupling_size_MHz": 1.39, "highest_NQR_line_MHz": 0.411}, "O4": {"Vzz_1e21_V_per_m2": -0.74, "asymmetry": 0.07, "isotope": "17O", "quadrupole_coupling_size_MHz": 0.456, "highest_NQR_line_MHz": 0.137}, "Se1": {"Vzz_1e21_V_per_m2": 2.85, "asymmetry": 0.18}, "Se2": {"Vzz_1e21_V_per_m2": 3.62, "asymmetry": 1.0}, "Se3": {"Vzz_1e21_V_per_m2": -8.91, "asymmetry": 0.62}}}, "structure": {"cell": {"a": 3.998, "b": 12.922, "c": 32.334}, "sites": [["La", "4c", 0, 0.0589, 0.25], ["La", "8f", 0, 0.0369, 0.114], ["La", "8f", 0, 0.3234, 0.0629], ["La", "8f", 0, 0.3677, 0.187], ["V", "4a", 0, 0, 0], ["O", "4c", 0, 0.4672, 0.25], ["O", "8f", 0, 0.0231, 0.6831], ["O", "8f", 0, 0.0802, 0.5514], ["O", "8f", 0, 0.4423, 0.1174], ["Se", "4c", 0, 0.7485, 0.25], ["Se", "8f", 0, 0.2741, 0.6318], ["Se", "8f", 0, 0.38, 0.5297]], "relaxed_in": "r²SCAN", "starting_structure": "a calculated one from the Open Quantum Materials Database"}, "ground_state": {"method": "r²SCAN", "program": "dft", "energy_above_hull_meV_per_atom": 0, "magnetic_order": "ferromagnetic", "kind_of_order_is_decided_in_this_method": false}, "notes_on_the_results": {"notes": ["By Löwdin's projections, V's d orbitals hold 3.46 electrons, and dxy + dx²−y² − (dxz + dyz)/2 − dz² is +0.33, with z along the axis of Vzz. These counts move charge from anions to cations, so they compare only between sites with like neighbours, and to about 0.03 electron. A positive imbalance makes Vzz more positive, but uneven p orbitals, which aren't counted, often outweigh it.", "Where the asymmetry is near 1, Vzz's sign and axis say little.", "The remaining notes are on the crystal's structure and ground state.", "The magnetic order is undecided, since the lowest states are too close to rank with confidence.", "A distortion to a lower symmetry shifts atoms by up to 0.04 Å, which is averaged out in the structure that is given.", "Without a U, the gap in r²SCAN of a compound with moments on an open d shell can be several times too narrow."]}, "run_times": {"this_property": ["r²SCAN single point with electric field gradients (80 atoms, 60 k-points, spin-polarised): 21 min on 32 vCPUs (Intel Xeon).", "r²SCAN single point (80 atoms, 60 k-points, spin-polarised): 21 min on 32 vCPUs (AMD EPYC).", "Together these used 23 vCPU-hours."]}}